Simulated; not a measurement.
{"formula": "CrF3", "space_group": "R-3c", "property": "relaxed structure and ground state", "method": {"name": "r²SCANh", "program": "dft", "in_general": "The crystal is relaxed with density functional theory in a plane-wave PAW code, using r²SCANh, a hybrid of r²SCAN with a tenth of exact exchange, with spin. DFT starts from a learned potential's guess (PET-MAD or PET-OMat) where that lies near the starting structure, and from the starting structure too where the guess goes far. A few collinear magnetic orders are tried wherever a moment survives, and the relaxation keeps the starting symmetry unless such an order lowers it. All this is at 0 K, for perfectly ordered crystals, without zero-point energy, spin–orbit coupling, a Hubbard U or long-range dispersion forces. Here r²SCAN relaxes each crystal first and searches its magnetic orders. r²SCANh then relaxes it again on a coarser k-mesh, and its energy is corrected to the usual mesh by the change that r²SCAN shows between the two. That leaves an error of about 2 meV per atom in an insulator, and up to 20 in a metal. Where both functionals give a crystal no moments and a gap of over 0.15 eV, and r²SCAN shows that the coarser mesh displaces its structure, that is corrected in the same way."}, "structure": {"cell": {"a": 4.945, "c": 13.235}, "sites": [["Cr", "6b", 0, 0, 0], ["F", "18e", 0.3777, 0, 0.25]], "relaxed_in": "r²SCANh", "starting_structure": "a measured one from the Crystallography Open Database", "before_relaxation": {"space_group": "R-3c", "cell": {"a": 4.986, "c": 13.214}, "sites": [["Cr", "6b", 0, 0, 0], ["F", "18e", 0.3847, 0, 0.25]]}}, "values": {"volume_Å3_per_atom": 11.68, "density_g_per_cm3": 3.87, "formation_energy_eV_per_atom": -3.21, "band_gap_eV": 4.6, "least_direct_gap_eV": 4.6, "magnetic_order": "antiferromagnetic", "net_spin_moment_μB_per_formula_unit": 0.0, "largest_atomic_spin_moment_μB": 2.4}, "measured": ["Measured at an unlisted temperature: a = 4.986 Å and c = 13.214 Å (Acta Crystallographica B, 2004; COD 2102652). The relaxed volume is 1.5% smaller. In the measured cell, the relaxed fractional coordinates put every atom within 0.04 Å of its measured place."], "notes_on_the_results": {"notes": ["Relaxed CrF₃: space group R-3c, 8 atoms in the primitive cell, 11.68 Å³ per atom, 3.87 g/cm³", "Neighbours: Cr has 6 F at 1.90 Å [CrF₆ octahedron]. F has 2 Cr at 1.90 Å (143° apart). The shortest Cr–Cr distance is 3.61 Å.", "Formation energy: −3.210 eV per atom, from antiferromagnetic bcc Cr (space group Im-3m) and F₂ molecules.", "Magnetism: antiferromagnetic, with no net moment. Spins are opposed in all of the Cr–Cr pairs at 3.61 Å and in none at 4.95 Å. The spins form alternating (001) layers, 2.2 Å apart. The pairs that F bridges at over 140° are Cr–F–Cr at 3.61 Å (143°), all opposed. The moments within atomic spheres, whose radii are about 0.4 of each atom's shortest bond and so grow with it, are Cr ±2.40 μB. r²SCAN searched the magnetic orders from seven collinear starts, and its best with opposed spins was then relaxed in r²SCANh, as were parallel spins. In r²SCANh it lies 13.6 meV per Cr below them. In r²SCAN itself, the best order with opposed spins lies 12.6 meV per Cr below parallel spins.", "r²SCAN had relaxed the crystal to 11.70 Å³ per atom.", "Band gap (r²SCANh): 4.60 eV, direct, at the zone-boundary point k = (0, 0.5, 1). On this structure r²SCAN's gap is 3.01 eV, and direct. Here k is in the reciprocal axes of the conventional cell."]}, "run_times": {"this_calculation": ["The learned potential PET-OMat, first guess at the structure, which DFT may not use (8 atoms): 12 s on 4 vCPUs (Intel Xeon).", "r²SCAN single point, 14 runs: from 3 s (8 atoms, 50 k-points, spin-polarised) to 13 s (8 atoms, 432 k-points, spin-polarised) on 4 vCPUs, summing to 98 s.", "r²SCAN relaxation, 2 runs (8 atoms, spin-polarised, 7 steps): 5 s (100 k-points) and 7 s (108 k-points) on 4 vCPUs (AMD EPYC).", "r²SCANh single point, 2 runs (8 atoms, 50 k-points, spin-polarised): 6 to 17 s each on 16 vCPUs.", "PBEsol+U single point, 2 runs (8 atoms, 3×3×3 k-mesh, spin-polarised): 2 s each on 4 vCPUs (AMD EPYC).", "r²SCANh single point, 2 runs (8 atoms, 50 k-points, spin-polarised): 17 to 33 s each on 16 vCPUs.", "r²SCANh relaxation, 2 runs (8 atoms, 50 k-points, spin-polarised): 17 s (6 steps) and 18 s (4 steps) on 16 vCPUs (AMD EPYC).", "r²SCAN single point with band energies, 2 runs (8 atoms, 432 k-points, spin-polarised): 4 s (bands at 67 k-points) and 5 s (bands at 146 k-points) on 16 vCPUs (AMD EPYC).", "r²SCANh single point with band energies (8 atoms, 4×4×4 k-mesh, bands at 2 k-points, spin-polarised): 9 s on 16 vCPUs (AMD EPYC).", "Together these used 42 vCPU-minutes."]}}